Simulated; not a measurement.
{"property": "binding energies and charge levels of a defect pair", "host": "zinc-blende InP", "formula": "InP", "space_group": "F-43m", "defect": "Se on a site of P next to an interstitial H", "symbol": "Se_P–H_i", "method": "The defects' values and the gaps are calculated by DFT, and not measured. The main ones are the hybrid HSE06's, with r²SCAN's beside them where those were obtained. The program is the DFT code, a plane-wave PAW code, at 420 eV, with one mean-value k-point in each supercell. In every functional the cell is held at r²SCAN's lattice, and the host's sites and the distances between them are r²SCAN's. At each charge r²SCAN relaxed many starts in the small cell (sites, bonds made or broken, spins and random moves), and the best of those in the main cell. HSE06 then relaxed the best few at the charges that might be stable, with further starts where a carrier might settle on one atom. In the main cell the lowest states' energies add r²SCAN's change from that k-point to a 2×2×2 mesh. Charged cells have Kumagai and Oba's correction (Phys. Rev. B 89, 195205), by our own code, with the static permittivity. Band edges are the perfect crystal's in the same functional, a hybrid's from a coarse mesh plus r²SCAN's change to a fine one, and they aren't shifted to the measured gap. As a check of the size, r²SCAN's lowest structures were relaxed again in the large cell. There is no spin–orbit coupling, dispersion term or vibrational energy. Each run's spin is collinear and fixed. Open shells with no net spin were tried only on dangling bonds in a covalent crystal, or where some moments had turned over by themselves. Holes on separate anions were mostly tried only with parallel spins, so their net spin is undecided.", "known_error": "Against 60 measured levels of pairs, most of them in Si and none a deep one in an oxide, this method's HSE06 missed by 0.09 eV on average and by at most 0.42, so close levels or spins may be in the wrong order, and 14 of the 60 came out metastable or at or beyond a band's edge. Against 18 measured binding energies HSE06 missed by 0.21 eV on average and by at most 0.74, nearly always binding too strongly. Other functionals' values weren't checked against measurements. Levels in wide-gap oxides and nitrides are probably less sure, since they move with the share of exact exchange. The large cell moved about 95% of r²SCAN's levels and bindings by 0.09 eV or less, though it tends to move a layered host's further. Searching 61 defects again, with three times the random moves, found a lower state in HSE06 for 5 of them, by 0.2 to 0.5 eV, and at 7 of 183 stable charges.", "definitions": "The two parts are nearest neighbours of their kinds of site, and an interstitial lies beside its partner or on an atom beside it. A binding energy is the separate parts' energy less the pair's, so it's positive where they attract. At a fixed charge the parts share it in the cheapest way that their counted states allow, which may leave a hole (h⁺) or an electron (e⁻) to the crystal. At a given Fermi level each has its own stable charge, and electrons come and go at that level. A neutral defect is the lowest of its neutral state and its charged ones with their carriers given to the crystal, at the band's edge or self-trapped. Each charge has the lowest sites, shape and spin that were found for it, so a level may join states on unlike sites. Levels are thermodynamic. Stable charges, structures and unlabelled values are HSE06's. A level at or just beyond an edge is of a localised state, and may lie inside the real gap, above all where HSE06's is too narrow. Another functional's values are for the same charges, from its own valence band, and may lie outside its own gap. They're left out where no such state was obtained in it, or its lowest isn't counted. A state isn't counted if a carrier has over 30% of its weight spread on the far half of the atoms, so shallow, hydrogen-like levels are missing, and such a donor or acceptor shows as charged across the gap. Nor is one in which the host breaks down at an extreme charge, by joining its anions with more holes than the parts bring or by further atoms leaving their sites, though most that have a milder charge's shape do count, as do most pairs with v_O at +2. Such states weren't searched in full. A state's energy is its cell's less the perfect cell's, with its electrons exchanged at the valence band's top and no reservoir for its atoms. Its nearest atoms are in Å from its middle. An atom's moment is the spin in its share of the cell, which can be a neighbour's dangling bond's. A small v is a vacancy.", "notes_with_values_in_HSE06_unless_they_name_another_method": [], "band_gap_eV": {"HSE06": 1.35, "r2SCAN": 1.03}, "binding_energies": {"at_fixed_charge": [{"reaction": "Se_P(+1) + H_i(+1) → Se_P–H_i(+2)", "binding_eV": {"HSE06": -0.41, "r2SCAN": -0.4, "r2SCAN_in_the_large_cell": -0.39}}, {"reaction": "Se_P(+1) + H_i(-1) → Se_P–H_i(0)", "binding_eV": {"HSE06": 0.59, "r2SCAN": 0.56, "r2SCAN_in_the_large_cell": 0.56}}], "by_fermi_level_in_HSE06": [{"fermi_level": "the valence band's top", "reaction": "Se_P(+1) + H_i(+1) → Se_P–H_i(+2)", "binding_eV": {"HSE06": -0.41}}, {"fermi_level": "mid-gap", "reaction": "Se_P(+1) + H_i(+1) → Se_P–H_i(+2)", "binding_eV": {"HSE06": -0.41}}, {"fermi_level": "the conduction band's bottom", "reaction": "Se_P(+1) + H_i(-1) → Se_P–H_i(0)", "binding_eV": {"HSE06": 0.59}}], "between_neutral_defects_in_HSE06": {"binding_eV": {"HSE06": 0.65}, "with_their_carriers_in_the_crystal": ["Se_P(+1)", "H_i(+1)"]}}, "stable_charges_in_HSE06": [2, 0], "charge_transition_levels": [{"transition": "(+2/0)", "above_valence_band_eV": {"HSE06": 0.82, "r2SCAN": 0.55, "r2SCAN_in_the_large_cell": 0.56}, "below_conduction_band_in_HSE06_eV": 0.53}], "levels_of_metastable_charges_between": [{"transition": "(+2/+1)", "above_valence_band_eV": {"HSE06": 1.2, "r2SCAN": 0.89}, "below_conduction_band_in_HSE06_eV": 0.15}, {"transition": "(+1/0)", "above_valence_band_eV": {"HSE06": 0.45, "r2SCAN": 0.21}, "below_conduction_band_in_HSE06_eV": 0.9}], "parts_alone": {"Se_P": {"stable_charges_in_HSE06": [1], "charge_transition_levels": []}, "H_i": {"stable_charges_in_HSE06": [1, -1], "charge_transition_levels": [{"transition": "(+1/-1)", "above_valence_band_eV": {"HSE06": 1.33, "r2SCAN": 1.03, "r2SCAN_in_the_large_cell": 1.03}, "below_conduction_band_in_HSE06_eV": 0.03}], "levels_of_metastable_charges_between": [{"transition": "(0/-1)", "above_valence_band_eV": {"HSE06": 1.02, "r2SCAN": 0.75, "r2SCAN_in_the_large_cell": 0.75}, "below_conduction_band_in_HSE06_eV": 0.33}]}}, "states": [{"method": "HSE06, with r²SCAN's change to the finer mesh in its energy", "charge": 2, "stable_for_fermi_levels_eV": [0.0, 0.82], "net_spin_μB": 0, "structure": "One H lies between the sites, with 1 P at 1.42 Å. One Se lies on a 4-fold site of P, with 4 In at 2.64 to 2.77 Å and 1 H at 3.33 Å. Those two atoms are 3.33 Å apart. Of the host's other atoms, these have drawn apart: P–In from 2.56 to 3.56 Å.", "energy_eV": {"HSE06": -4731.186}, "of_which_Kumagai_Oba_correction_eV": 0.399, "nearest_atoms": ["H -1.15 -1.17 -0.25", "Se 1.15 1.17 0.25", "P -2.04 -2.02 0.48", "In -0.08 -0.04 -1.75", "In 2.74 2.77 -1.35", "In 2.72 -0.46 1.84", "In -0.49 2.74 1.84", "In -0.32 -3.40 1.82", "In -3.41 -0.30 1.82", "In -3.38 -3.36 -1.28", "P 1.21 -1.87 -2.78"], "next_state_found": {"method": "HSE06, with r²SCAN's change to the finer mesh in its energy", "higher_by_eV": {"HSE06": 0.05}, "net_spin_μB": 0, "structure": "One Se lies on a 4-fold site of P, with 4 In at 2.72 to 2.75 Å and 1 H at 2.93 Å. One H lies between the sites, with 1 P at 1.42 Å. Those two atoms are 2.93 Å apart. Of the host's other atoms, these have drawn apart: In–P from 2.56 to 3.39 Å."}}, {"method": "HSE06, with r²SCAN's change to the finer mesh in its energy", "charge": 1, "stable_for_fermi_levels_eV": null, "net_spin_μB": 1, "structure": "One Se lies on a 4-fold site of P, with 4 In at 2.70 to 2.75 Å and 1 H at 2.84 Å. One H lies between the sites, with 1 P at 1.45 Å. Those two atoms are 2.84 Å apart. Its largest moments, in μB, are 0.36 on In and 0.11 on H.", "energy_eV": {"HSE06": -4729.987}, "of_which_Kumagai_Oba_correction_eV": 0.112}, {"method": "HSE06, with r²SCAN's change to the finer mesh in its energy", "charge": 0, "stable_for_fermi_levels_eV": [0.82, 1.35], "net_spin_μB": 0, "structure": "One H lies between the sites, with 1 In at 1.86 Å. One Se lies on a 4-fold site of P, with 4 In at 2.68 to 3.21 Å. Those two atoms are 5.07 Å apart.", "energy_eV": {"HSE06": -4729.536}, "of_which_Kumagai_Oba_correction_eV": 0, "nearest_atoms": ["H -1.46 -1.46 -1.46", "Se 1.46 1.46 1.46", "In -0.39 -0.39 -0.39", "In -2.90 0.01 -2.90", "In 0.01 -2.90 -2.90", "In -2.90 -2.90 0.01", "In 3.05 -0.01 3.05", "In 3.05 3.05 -0.01", "In -0.01 3.05 3.05", "P -1.44 -1.44 -4.43", "P -4.43 -1.44 -1.44", "P -1.44 -4.43 -1.44", "P -1.48 -1.48 1.61", "P 1.61 -1.48 -1.48", "P -1.48 1.62 -1.48"], "next_state_found": {"method": "HSE06, with r²SCAN's change to the finer mesh in its energy", "higher_by_eV": {"HSE06": 0.16}, "net_spin_μB": 0, "structure": "One Se lies on a 4-fold site of P, with 4 In at 2.66 to 2.74 Å and 1 H at 2.86 Å. One H lies between the sites, with 2 In at 2.04 to 2.07 Å. Those two atoms are 2.86 Å apart."}}], "search": {"charges_tried": [-2, -1, 0, 1, 2, 3, 4], "r2SCAN_relaxations_in_the_small_cell": 412, "r2SCAN_relaxations_in_the_main_cell": 35, "HSE06_relaxations": 8}, "host_crystal": {"lattice": "relaxed in r²SCAN", "primitive_cell_Å": ["2.9536 -2.9536 0.0000", "-2.9536 0.0000 -2.9536", "2.9536 2.9536 0.0000"], "atoms_Å": ["In 0.0000 0.0000 0.0000", "P 1.4768 -1.4768 -1.4768"], "static_permittivity_in_r2SCAN_xx_yy_zz": [12.7, 12.7, 12.7], "supercells": {"small": {"atoms": 64, "nearest_image_Å": 11.8}, "main": {"atoms": 216, "nearest_image_Å": 17.7, "matrix": [[-3, -6, -3], [-3, 0, 3], [-3, 0, -3]], "k_point": [0.23, -0.23, -0.25]}, "large": {"atoms": 512, "nearest_image_Å": 23.6}}}, "run_times": ["search of many r²SCAN relaxations, four at a time, in the small cell, 11 runs (64 to 65 atoms): 942 to 4,649 s each on 16 vCPUs (AMD EPYC, Intel Xeon).", "r²SCAN relaxation, in the main cell, 36 runs: 4 to 21 s each on one H100.", "HSE06 band edges, in the primitive cell (2 atoms): 10 s on 32 vCPUs (AMD EPYC).", "r²SCAN band edges, in the primitive cell, 2 runs (2 atoms): 5 to 24 s each on 32 vCPUs (AMD EPYC).", "HSE06 relaxation, in the main cell, 9 runs: 12 to 38 s each on one H100.", "r²SCAN single point, in the main cell on 2×2×2 k-points, 16 runs: 9 to 16 s each on one H100.", "r²SCAN single point, in the main cell, 6 runs: 4 to 7 s each on one H100.", "r²SCAN relaxation, in the large cell, 3 runs: 12 to 21 s each on one H100."]}